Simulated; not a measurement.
{"formula": "MgCu2Zn3", "space_group": "Cmcm", "property": "plasma frequency and Fermi velocity", "method": {"name": "r²SCAN", "program": "The DFT code and BoltzTraP2 26.3.1", "known_error": "In our tests on 28 metals, its plasma frequencies missed the measured ones by 13% in the median and were mostly too high, most of all in the magnets Fe and FeSn, at 1.7 and 2.6 times the measured."}, "notes": ["BoltzTraP2 interpolated the bands from 1269 irreducible k-points. The sums over the Fermi surface are at 300 K, without spin–orbit coupling. The plasma frequency is Drude's, unscreened. All electrons are taken to have one mean free path λ, which isn't calculated. Correlations that make electrons heavier are left out."], "values": {"plasma_frequency_eV": 6.73, "rms_fermi_velocity_1e5_m_per_s": 9.76, "resistivity_times_mean_free_path_1e-16_ohm_m2": 11.3, "lowest_plasma_frequency_eV": 5.73, "highest_plasma_frequency_eV": 7.6, "resistivity_times_mean_free_path_along_best_axis_1e-16_ohm_m2": 9.29, "resistivity_times_mean_free_path_along_worst_axis_1e-16_ohm_m2": 14.2}, "structure": {"cell": {"a": 8.681, "b": 8.251, "c": 5.027}, "sites": [["Mg", "4c", 0, 0.1208, 0.25], ["Cu", "8e", 0.2529, 0, 0], ["Zn", "4c", 0, 0.492, 0.25], ["Zn", "8g", 0.1759, 0.756, 0.25]], "relaxed_in": "r²SCAN", "starting_structure": "a calculated one from the Alexandria database"}, "ground_state": {"method": "r²SCAN", "program": "dft", "energy_above_hull_meV_per_atom": 111, "magnetic_order": "none"}, "notes_on_the_results": {"notes": ["The plasma frequency is 7.60 eV along b, 6.72 along a and 5.73 along c, with a root mean square of 6.73. On their own k-mesh, these sums have 0.27 states per eV and atom at the Fermi level.", "The resistivity times λ is 9.29 × 10⁻¹⁶ Ω m² along b, 11.4 along a and 14.2 along c, with a harmonic mean of 11.3."]}, "run_times": {"this_property": ["r²SCAN single point with band energies, 7 runs (12 atoms, 250 k-points): from 11 s (bands at 490 k-points) to 42 s (bands at 200 k-points) on 16 vCPUs, summing to 2.3 min.", "BoltzTraP2, band interpolation and Boltzmann transport, 4 runs (12 atoms, 5 bands): from 10 s (200 irreducible k-points) to 16 s (1,269 irreducible k-points) on 4 vCPUs (Intel Xeon), summing to 51 s.", "Together these used 40 vCPU-minutes."]}}